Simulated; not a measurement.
{"formula": "Li4P3", "space_group": "Pnma", "property": "orbital make-up of the electronic states", "method": {"name": "r²SCAN, with Löwdin's projections of the states", "program": "our DFT code", "known_error": "In our tests on 61 crystals, our DFT code and VASP agreed within 0.05 eV on a centre and 1 point on a share nine times in ten, but another choice of orbitals often changes a share by 10 to 60% of itself, and typically moves a centre by 0.1 eV, or by 0.3 for an early metal's d and 0.7 for a metal's p."}, "notes": ["Our DFT code projects the states on free atoms' orbitals, made orthogonal by Löwdin's method, and our own script averages over energy, so counts and shares are approximate.", "A shell's centre is the mean energy of the middle 80% of its filled states, over all its element's atoms, and its marks are the means around their 10% and 90% points. Its count includes its share of the bonds, so a formally empty shell has one too.", "Energies are from the Fermi level, and states are counted down to −17 eV. A shell may have gaps between its marks, so its centre is a mean and needn't be a level. Weight in a distant band can pull a mark far out, and the centre too.", "Densities of states are of both spins, and are converged to about 5%, except beside narrow peaks and in dips. Those at the Fermi level are averaged over about 0.1 eV, so beside a steep edge they take in its tail.", "The rest of the states lies in shells that aren't named, such as most elements' outer s, or in no orbital, as between the atoms. Most metals' empty p shells aren't projected on, so their neighbours' counts and shares take in part of that weight."], "values": {"filled_shells": {"P 3p": {"electrons_per_atom": 4.1, "centre_eV": -2.95, "lower_mark_eV": -6.8, "upper_mark_eV": -0.7}}, "states_at_the_fermi_level_per_eV_per_atom": 0.093, "mean_states_per_eV_per_atom_in_ranges_from_the_fermi_level": {"−1.5 to 0 eV": 0.34, "−0.3 to 0 eV": 0.13, "0 to 0.3 eV": 0.085, "0 to 1.5 eV": 0.082}, "shares_at_the_fermi_level_percent": {"P 3p": 87, "the rest": 13}, "states_at_the_fermi_level_per_eV_per_atom_of_its_element": {"P 3p": 0.19}}, "structure": {"cell": {"a": 11.182, "b": 3.871, "c": 10.155}, "sites": [["Li", "4c", 0.0212, 0.25, 0.1244], ["Li", "4c", 0.0894, 0.25, 0.4322], ["Li", "4c", 0.1726, 0.25, 0.8816], ["Li", "4c", 0.3003, 0.25, 0.1472], ["P", "4c", 0.0322, 0.25, 0.6881], ["P", "4c", 0.3261, 0.25, 0.5314], ["P", "4c", 0.351, 0.25, 0.7428]], "relaxed_in": "r²SCAN", "starting_structure": "a calculated one from the Open Quantum Materials Database"}, "ground_state": {"method": "r²SCAN", "program": "our DFT code", "energy_above_hull_meV_per_atom": 7, "magnetic_order": "none"}, "notes_on_the_results": {"notes": ["Within 1.5 eV of the Fermi level the density of states, per eV and atom and averaged over about 0.1 eV, is highest (0.48) at −0.80 eV. It stays above half of that from −2.12 to −0.38 eV, which reaches beyond those 1.5 eV. Within 1.5 eV of the Fermi level it is lowest (0.069) at +1.45 eV."]}, "run_times": {"this_property": ["Our DFT code, r²SCAN single point with density of states (28 atoms, 144 k-points, 714-point k-mesh for the density of states): 57 s on 16 vCPUs (Intel Xeon)."]}}